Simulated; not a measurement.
{"material": "amorphous Hf₆₃Ti₂₀La₁₇ oxide", "nominal_atomic_percent": {"Hf": 21.61, "La": 5.83, "O": 65.69, "Ti": 6.86}, "how_its_cells_were_made": "The learned potential PET-MAD-S 1.6 cooled 6 melts of about 102 atoms (starting temperature 4200 to 4300 K) at 92 to 95 K/ps, with its pressure corrected to DFT's, to 45% of their starting temperature, and then to 300 K in a few ps. VASP, in r²SCAN+rVV10 without spin, then relaxed each glass's atoms and volume at 0 K. Springs kept the hot anions from pairing. So fast a quench leaves more disorder than a real glass has, and the composition may really crystallise or unmix.", "cell": "Number 5 of 6. One cell's values scatter about the glass's.", "atoms_in_the_cell": {"Hf": 22, "La": 6, "O": 67, "Ti": 7}, "structure": {"method": "A learned potential's quench, last relaxed in r²SCAN+rVV10 by our DFT code.", "cubic_cell_side_angstrom": 10.941, "positions_angstrom": {"Hf": [[2.62, 1.46, 8.99], [0.26, 9.25, 9.05], [9.06, 10.93, 3.59], [10.18, 6.46, 10.5], [6.29, 1.8, 10.16], [7.78, 6.1, 5.16], [9.85, 0.78, 6.75], [1.46, 4.54, 8.75], [4.28, 7.21, 6.23], [3.45, 4.29, 6.45], [7.49, 8.25, 2.07], [6.84, 9.22, 5.37], [8.49, 10.09, 10.06], [7.67, 7.27, 8.39], [10.09, 8.41, 5.38], [3.76, 9.52, 3.05], [5.19, 6.03, 2.79], [5.13, 8.62, 10.7], [1.06, 0.86, 3.88], [4.19, 1.08, 5.34], [2.1, 6.71, 3.75], [3.56, 1.06, 1.12]], "La": [[0.25, 9.01, 1.85], [7.7, 4.77, 0.82], [6.86, 3.37, 7.13], [10.66, 1.75, 0.21], [4.57, 5.22, 9.66], [10.53, 4.19, 5.68]], "O": [[4.26, 4.55, 4.05], [0.58, 6.33, 1.6], [5.9, 7.2, 9.33], [2.72, 10.47, 4.84], [2.93, 5.77, 8.07], [6.55, 3.65, 9.7], [0.85, 2.86, 2.17], [7.62, 4.07, 4.87], [10.42, 10.14, 10.78], [3.83, 7.81, 4.2], [2.22, 10.91, 2.44], [1.95, 0.93, 10.9], [8.29, 6.03, 9.9], [7.91, 10.39, 1.99], [5.62, 8.64, 6.92], [5.85, 1.43, 1.19], [10.83, 10.11, 4.28], [7.28, 9.61, 8.47], [9.41, 8.18, 9.2], [7.35, 1.26, 3.82], [8.28, 2.74, 1.85], [0.89, 7.84, 10.47], [1.29, 4.79, 3.74], [3.44, 0.56, 7.17], [8.63, 10.52, 5.66], [9.79, 10.8, 8.48], [3.4, 3.3, 8.34], [4.25, 1.62, 10.19], [2.71, 6.06, 5.56], [2.19, 5.07, 10.63], [5.5, 5.01, 1.18], [8.15, 1.04, 10.43], [3.13, 5.79, 2.15], [0.77, 0.83, 6.07], [3.64, 7.3, 10.64], [4.83, 2.79, 6.02], [9.87, 1.88, 4.36], [9.75, 6.35, 5.29], [4.57, 0.66, 3.33], [7.3, 6.23, 2.91], [0.29, 9.04, 6.93], [4.66, 10.0, 9.32], [8.54, 8.74, 3.86], [5.09, 5.4, 6.88], [3.54, 2.93, 1.76], [7.71, 5.62, 7.15], [2.98, 8.65, 6.87], [2.43, 8.24, 2.11], [10.15, 4.49, 0.45], [0.51, 7.77, 4.05], [6.07, 7.17, 4.95], [9.13, 2.57, 6.99], [5.78, 10.9, 5.91], [4.48, 10.09, 1.18], [10.53, 0.47, 2.28], [9.62, 4.43, 3.27], [2.56, 2.31, 4.42], [6.28, 1.19, 8.26], [5.99, 9.53, 3.49], [5.48, 7.73, 1.72], [10.82, 5.68, 8.77], [8.22, 8.0, 6.37], [1.67, 10.55, 8.57], [9.17, 7.61, 1.16], [1.43, 3.96, 6.76], [0.93, 2.59, 9.19], [7.1, 8.97, 0.13]], "Ti": [[2.26, 6.62, 0.64], [2.07, 10.13, 6.69], [6.3, 0.39, 2.57], [2.87, 3.71, 3.18], [0.09, 4.52, 2.15], [8.45, 2.92, 3.58], [5.68, 10.37, 7.9]]}}, "density": {"method": "The volume that VASP's r²SCAN+rVV10 gave after the learned potential's quench.", "known_error": "It was 4% from the measured density (root mean square) in 45 oxide glasses and dense films.", "g_per_cm3": 7.82}, "thermal_conductivity": {"method": "Calculated by the harmonic theory of Allen and Feldman, in r²SCAN+rVV10 without spin, by our plane-wave PAW DFT code. That relaxed the cell's atoms again at its volume, to 0.003 eV/Å, and found its force constants by perturbation theory, at 500 eV and Γ. They were interpolated to 4×4×4 wavevectors, with the long-ranged forces of the Born charges. A mode's diffusivity sums its couplings to the others by the heat flux, and we gave that sum's delta function a Gaussian's standard deviation of 1.1 meV, which is four spacings of the lower half of the modes. The modes have Bose–Einstein statistics, and the structure is frozen at every temperature. Anharmonicity, the long free paths of sound waves, any electrons' heat and a film's interfaces are left out.", "known_error": "It usually reads low, and it failed its check on films. For about 55 bulk oxide glasses at room temperature, it gave a median 0.8 of the measured value, and 0.65 to 1.1 for eight in ten. About a quarter of those were measured as diffusivities, which we multiplied by our own heat capacities. For 19 oxide and nitride films the median was 0.8 too, but that range was 0.5 to 1.6, and it predicted the changes between one laboratory's films no better than assuming none. In–Zn and In–Ga–Zn oxides read 0.45 to 0.75, and no oxide of Hf or Zr could be checked. Other temperatures are nearly unchecked, and the cold values can be much lower still, as Si₃N₄'s was at 100 K.", "cautions": ["Some of these results are doubtful; see the notes after them."], "at_300_k_w_per_m_k": 0.802, "along_x_y_and_z_at_300_k_w_per_m_k": [0.86, 0.777, 0.769], "by_temperature_w_per_m_k": {"100 K": 0.389, "150 K": 0.536, "200 K": 0.652, "250 K": 0.739, "300 K": 0.802, "400 K": 0.882, "500 K": 0.927, "600 K": 0.954}, "notes_on_the_results": {"cautions": ["In this cell, some interpolated modes away from Γ are imaginary, and are left out."]}}, "dielectric_response": {"method": "Perturbation theory in r²SCAN+rVV10 by our DFT code, on a shifted 2×2×2 mesh, with the ions' part from the harmonic modes at Γ. One soft mode can dominate that part in a cell.", "known_error": "These weren't themselves checked against measurements. In 356 oxide cells both constants were a median 2% above those of a method in VASP, whose static constant erred by about 25% against measured oxides. That one was 1.6 to 1.8 times too high for five of nine films with much La or Zr, and only 0.4 to 0.6 of the four highest measured constants, those of Nb₂O₅, SrTa₂O₆, LaLuO₃ and a bismuth borate.", "electronic_dielectric_constant": 4.47, "static_dielectric_constant": 23.4, "mean_born_charges_e": {"Hf": 4.97, "La": 4.33, "O": -2.5, "Ti": 4.62}}, "run_times": ["r²SCAN+rVV10 relaxation, perturbation theory with a field and Allen–Feldman sums in our DFT code (102 atoms): 836 s on 16 vCPUs (AMD EPYC)."]}